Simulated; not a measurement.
{"formula": "ScHSe", "space_group": "P-6m2", "property": "band gap under pressure", "method": {"name": "r²SCAN, from cells of slightly less and more volume with the shape and atoms relaxed, at 0 K", "program": "dft", "known_error": "In our tests of r²SCAN on nine mostly stiff crystals without moments, the gap's dE/d ln V was on average 1.0 eV from the measured one and its dE/dP 7 meV per GPa, though a soft crystal's error per GPa can be many times that."}, "caution": "Some of these results are doubtful; see the notes after them.", "structure": {"cell": {"a": 3.606, "c": 3.702}, "sites": [["Sc", "1a", 0, 0, 0], ["H", "1c", "1/3", "2/3", 0], ["Se", "1f", "2/3", "1/3", 0.5]], "relaxed_in": "r²SCAN", "starting_structure": "a calculated one, made by putting other elements into a structure from the Materials Project or the Crystallography Open Database and relaxing it with the learned potential PET-OMat"}, "values": {"gap_slope_with_pressure_meV_per_GPa": -5.9, "gap_slope_with_log_volume_eV": 0.58, "least_direct_gap_slope_with_log_volume_eV": 0.58, "hydrostatic_bulk_modulus_GPa": 98.6}, "ground_state": {"method": "r²SCAN", "program": "dft", "energy_above_hull_meV_per_atom": 0, "band_gap_eV": 1.07, "magnetic_order": "none"}, "notes_on_the_results": {"notes": ["With 2% less and more volume (steps of 0.02 in ln V), and the shape and atoms relaxed, the pressure changes by +2.05 and −1.89 GPa, which is a bulk modulus of 98.6 GPa. Each 1% of volume changes a by 0.33% and c by 0.33%.", "The r²SCAN gap changes by −12 meV when squeezed and by +11 meV when stretched, so dE/d ln V is 0.58 eV and dE/dP is −5.9 meV per GPa.", "The gap stays direct, so the least direct gap has nearly the same slope.", "A slope of under 1 eV in the volume is within the method's error, so even its sign is unsure.", "The remaining notes are on the crystal's structure and ground state.", "At its size, the gap in r²SCAN is typically 20 to 40% too narrow, by our tests, and can be under half the real one."]}, "run_times": {"this_property": ["r²SCAN relaxation in a fixed cell, 5 runs (3 atoms, 10×10×10 k-mesh, 1 step): 8 to 9 s each on 4 vCPUs (Intel Xeon), summing to 43 s.", "r²SCAN single point with band energies, 3 runs (3 atoms, 294 k-points, bands at 58 k-points): 5 to 6 s each on 4 vCPUs (Intel Xeon), summing to 16 s.", "Together these used 3.9 vCPU-minutes."]}}